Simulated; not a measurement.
{"material": "amorphous Be₀.₉La₀.₁O₁.₀₅ on GaN", "family": "amorphous insulators on GaN and silicon carbide", "design": {"channel": "GaN", "host": "Be", "guest": "La", "share": 0.1, "nitrogen": 0}, "what": "one periodic stack of amorphous Be₀.₉La₀.₁O₁.₀₅ and GaN(0001), with two interfaces", "formula": "Be68Ga120La8H18N120O89", "method": "Quenched from the melt with the learned potential PET-MAD, and partly relaxed in r²SCAN with the channel's inner planes held. The barriers use this stack's line-up, HSE06 edges for the channel, and dielectric-dependent PBE0 edges for the vibrating glass. The channel is two mirrored halves, whose backs are capped with hydrogen and face each other across a gap.", "check_against_measurements": {"summary": "Barriers for holes were compared with 18 photoemission values from three groups, mostly of simple oxides on GaN. A change of insulator within one group's values was 0.63 eV off, against 1.03 eV for predicting no change, but among the metal oxides alone it was hardly better than predicting no change. Barriers for electrons failed the same check (1.6 eV off, no better than no change), and oxynitrides, the interface's own dipole and the other properties are unchecked.", "properties": {"barrier for holes": {"bar": "missed, with an error in a change of 0.63 eV, where 0.5 was allowed and predicting no change gives 1.03", "least_change_taken_as_resolved": "0.65 eV"}}, "failed": {"barrier for electrons": "an error in a change of 1.63 eV, against a bar of 0.50 and 1.60 for predicting no change"}}, "known_limit": "Against 12 measured cases on GaN and SiC, ten of this method's conduction edges were within about 0.8 eV, as often high as low. MgO's was about 3 eV too low, and that of an oxide of Al and Ti 1.5 eV too high. So a change in the barrier for electrons between insulators was no better than predicting none.", "caveats": ["By our own rule, a cell is partly crystallised if its cations' strongest Bragg peak is over half a perfect crystal's. Glassy ones have 0.15 to 0.4 of it, and some lie between.", "The hybrid's gaps of these glasses can miss those of real films by about 2 eV either way. Silica's is 9.9 eV against a measured 8.9 (Afanas'ev and Stesmans, 2000), and MgO's barriers on GaN are 2.3 eV for holes and 0.1 for electrons, against a measured 1.2 and 2.8 (Supardan and colleagues, 2019)."], "quench_ps": 15.0, "partly_crystallised": false, "strongest_bragg_peak_of_the_cations": 0.165, "barriers_ev": {"electrons": 3.022, "holes": 1.332}, "r2scan_gap_at_one_k_point_ev": 1.875, "largest_force_left_ev_angstrom": 0.1, "structure_from_learned_potential": {"lattice_angstrom": [[9.567, 5.524, 0.0], [-9.567, 5.524, 0.0], [0.0, 0.0, 46.372]], "sites_fractional": [["Ga", 0.0007, 0.4938, 0.6066], ["Ga", 0.1675, 0.8287, 0.6031], ["Ga", 0.0008, 0.9926, 0.6052], ["Ga", 0.1705, 0.3364, 0.6054], ["Ga", 0.3373, 0.6627, 0.6042], ["Ga", 0.3294, 0.1645, 0.6042], ["Ga", 0.4974, 0.4947, 0.6066], ["Ga", 0.6649, 0.8321, 0.6052], ["Ga", 0.494, 0.9921, 0.6068], ["Ga", 0.6544, 0.3261, 0.605], ["Ga", 0.835, 0.6639, 0.6044], ["Ga", 0.8336, 0.1623, 0.6025], ["N", 0.1669, 0.6599, 0.5917], ["N", 0.3336, 0.9993, 0.5913], ["N", 0.1621, 0.1648, 0.5916], ["N", 0.3361, 0.4972, 0.5901], ["N", 0.5008, 0.8331, 0.5905], ["N", 0.4945, 0.3309, 0.5902], ["N", 0.6649, 0.6634, 0.5928], ["N", 0.8349, 0.9935, 0.5912], ["N", 0.661, 0.1609, 0.592], ["N", 0.8306, 0.4923, 0.5928], ["N", 0.0008, 0.8288, 0.5898], ["N", 0.0009, 0.3301, 0.5908], ["Ga", 0.1666, 0.6651, 0.5492], ["Ga", 0.3342, 0.0004, 0.5491], ["Ga", 0.1658, 0.1668, 0.5493], ["Ga", 0.334, 0.4994, 0.5488], ["Ga", 0.5002, 0.8338, 0.549], ["Ga", 0.4993, 0.3336, 0.5487], ["Ga", 0.6658, 0.6659, 0.5498], ["Ga", 0.8338, 0.9985, 0.549], ["Ga", 0.6649, 0.1655, 0.5495], ["Ga", 0.8333, 0.4987, 0.5498], ["Ga", 0.0001, 0.8331, 0.5485], ["Ga", 0.001, 0.3336, 0.549], ["N", 0.0, 0.5, 0.5352], ["N", 0.1667, 0.8333, 0.5352], ["N", 0.0, 0.0, 0.5352], ["N", 0.1667, 0.3333, 0.5352], ["N", 0.3333, 0.6667, 0.5352], ["N", 0.3333, 0.1667, 0.5352], ["N", 0.5, 0.5, 0.5352], ["N", 0.6667, 0.8333, 0.5352], ["N", 0.5, 0.0, 0.5352], ["N", 0.6667, 0.3333, 0.5352], ["N", 0.8333, 0.6667, 0.5352], ["N", 0.8333, 0.1667, 0.5352], ["Ga", 0.0, 0.5, 0.493], ["Ga", 0.1667, 0.8333, 0.493], ["Ga", 0.0, 0.0, 0.493], ["Ga", 0.1667, 0.3333, 0.493], ["Ga", 0.3333, 0.6667, 0.493], ["Ga", 0.3333, 0.1667, 0.493], ["Ga", 0.5, 0.5, 0.493], ["Ga", 0.6667, 0.8333, 0.493], ["Ga", 0.5, 0.0, 0.493], ["Ga", 0.6667, 0.3333, 0.493], ["Ga", 0.8333, 0.6667, 0.493], ["Ga", 0.8333, 0.1667, 0.493], ["N", 0.1667, 0.6667, 0.4792], ["N", 0.3333, 1.0, 0.4792], ["N", 0.1667, 0.1667, 0.4792], ["N", 0.3333, 0.5, 0.4792], ["N", 0.5, 0.8333, 0.4792], ["N", 0.5, 0.3333, 0.4792], ["N", 0.6667, 0.6667, 0.4792], ["N", 0.8333, 1.0, 0.4792], ["N", 0.6667, 0.1667, 0.4792], ["N", 0.8333, 0.5, 0.4792], ["N", 0.0, 0.8333, 0.4792], ["N", 1.0, 0.3333, 0.4792], ["Ga", 0.1667, 0.6667, 0.437], ["Ga", 0.3333, 1.0, 0.437], ["Ga", 0.1667, 0.1667, 0.437], ["Ga", 0.3333, 0.5, 0.437], ["Ga", 0.5, 0.8333, 0.437], ["Ga", 0.5, 0.3333, 0.437], ["Ga", 0.6667, 0.6667, 0.437], ["Ga", 0.8333, 1.0, 0.437], ["Ga", 0.6667, 0.1667, 0.437], ["Ga", 0.8333, 0.5, 0.437], ["Ga", 0.0, 0.8333, 0.437], ["Ga", 1.0, 0.3333, 0.437], ["N", 0.0, 0.5, 0.4232], ["N", 0.1667, 0.8333, 0.4232], ["N", 0.0, 0.0, 0.4232], ["N", 0.1667, 0.3333, 0.4232], ["N", 0.3333, 0.6667, 0.4232], ["N", 0.3333, 0.1667, 0.4232], ["N", 0.5, 0.5, 0.4232], ["N", 0.6667, 0.8333, 0.4232], ["N", 0.5, 0.0, 0.4232], ["N", 0.6667, 0.3333, 0.4232], ["N", 0.8333, 0.6667, 0.4232], ["N", 0.8333, 0.1667, 0.4232], ["Ga", 0.0, 0.5, 0.381], ["Ga", 0.1667, 0.8333, 0.381], ["Ga", 0.0, 0.0, 0.381], ["Ga", 0.1667, 0.3333, 0.381], ["Ga", 0.3333, 0.6667, 0.381], ["Ga", 0.3333, 0.1667, 0.381], ["Ga", 0.5, 0.5, 0.381], ["Ga", 0.6667, 0.8333, 0.381], ["Ga", 0.5, 0.0, 0.381], ["Ga", 0.6667, 0.3333, 0.381], ["Ga", 0.8333, 0.6667, 0.381], ["Ga", 0.8333, 0.1667, 0.381], ["N", 0.1667, 0.6667, 0.3672], ["N", 0.3333, 1.0, 0.3672], ["N", 0.1667, 0.1667, 0.3672], ["N", 0.3333, 0.5, 0.3672], ["N", 0.5, 0.8333, 0.3672], ["N", 0.5, 0.3333, 0.3672], ["N", 0.6667, 0.6667, 0.3672], ["N", 0.8333, 1.0, 0.3672], ["N", 0.6667, 0.1667, 0.3672], ["N", 0.8333, 0.5, 0.3672], ["N", 0.0, 0.8333, 0.3672], ["N", 1.0, 0.3333, 0.3672], ["H", 0.3333, 1.0, 0.3452], ["H", 0.1667, 0.1667, 0.3452], ["H", 0.3333, 0.5, 0.3452], ["H", 0.5, 0.8333, 0.3452], ["H", 0.6667, 0.6667, 0.3452], ["H", 0.6667, 0.1667, 0.3452], ["H", 0.8333, 0.5, 0.3452], ["H", 0.0, 0.8333, 0.3452], ["H", 1.0, 0.3333, 0.3452], ["Ga", 0.006, 0.508, 0.0001], ["Ga", 0.1687, 0.8389, 0.0018], ["Ga", 0.999, 0.0105, 0.9994], ["Ga", 0.1643, 0.3369, 0.0019], ["Ga", 0.3356, 0.6755, 0.0001], ["Ga", 0.3324, 0.168, 0.9999], ["Ga", 0.503, 0.5018, 0.0071], ["Ga", 0.6721, 0.8397, 0.9993], ["Ga", 0.506, 0.019, 0.0006], ["Ga", 0.6799, 0.3374, 0.9989], ["Ga", 0.8403, 0.6704, 0.9984], ["Ga", 0.8324, 0.1673, 0.0025], ["N", 0.1699, 0.6718, 0.0152], ["N", 0.3344, 0.005, 0.015], ["N", 0.1684, 0.1722, 0.0141], ["N", 0.3365, 0.5058, 0.0135], ["N", 0.5045, 0.8433, 0.0116], ["N", 0.5066, 0.3356, 0.0122], ["N", 0.6705, 0.6698, 0.013], ["N", 0.8342, 0.0013, 0.0154], ["N", 0.6729, 0.1752, 0.0167], ["N", 0.8397, 0.5072, 0.0145], ["N", 0.0002, 0.8425, 0.0127], ["N", 0.9988, 0.3383, 0.0146], ["Ga", 0.1663, 0.6668, 0.0566], ["Ga", 0.3337, 0.0003, 0.0564], ["Ga", 0.1664, 0.1664, 0.0561], ["Ga", 0.3322, 0.5008, 0.0568], ["Ga", 0.501, 0.8355, 0.0552], ["Ga", 0.5014, 0.3313, 0.0562], ["Ga", 0.6697, 0.6691, 0.0564], ["Ga", 0.834, 0.0003, 0.0566], ["Ga", 0.6675, 0.1678, 0.0572], ["Ga", 0.8343, 0.5006, 0.0559], ["Ga", 0.9998, 0.8347, 0.0554], ["Ga", 0.9988, 0.3341, 0.0564], ["N", 0.0, 0.5, 0.0698], ["N", 0.1667, 0.8333, 0.0698], ["N", 0.0, 0.0, 0.0698], ["N", 0.1667, 0.3333, 0.0698], ["N", 0.3333, 0.6667, 0.0698], ["N", 0.3333, 0.1667, 0.0698], ["N", 0.5, 0.5, 0.0698], ["N", 0.6667, 0.8333, 0.0698], ["N", 0.5, 0.0, 0.0698], ["N", 0.6667, 0.3333, 0.0698], ["N", 0.8333, 0.6667, 0.0698], ["N", 0.8333, 0.1667, 0.0698], ["Ga", 0.0, 0.5, 0.112], ["Ga", 0.1667, 0.8333, 0.112], ["Ga", 0.0, 0.0, 0.112], ["Ga", 0.1667, 0.3333, 0.112], ["Ga", 0.3333, 0.6667, 0.112], ["Ga", 0.3333, 0.1667, 0.112], ["Ga", 0.5, 0.5, 0.112], ["Ga", 0.6667, 0.8333, 0.112], ["Ga", 0.5, 0.0, 0.112], ["Ga", 0.6667, 0.3333, 0.112], ["Ga", 0.8333, 0.6667, 0.112], ["Ga", 0.8333, 0.1667, 0.112], ["N", 0.1667, 0.6667, 0.1258], ["N", 0.3333, 1.0, 0.1258], ["N", 0.1667, 0.1667, 0.1258], ["N", 0.3333, 0.5, 0.1258], ["N", 0.5, 0.8333, 0.1258], ["N", 0.5, 0.3333, 0.1258], ["N", 0.6667, 0.6667, 0.1258], ["N", 0.8333, 1.0, 0.1258], ["N", 0.6667, 0.1667, 0.1258], ["N", 0.8333, 0.5, 0.1258], ["N", 0.0, 0.8333, 0.1258], ["N", 1.0, 0.3333, 0.1258], ["Ga", 0.1667, 0.6667, 0.168], ["Ga", 0.3333, 1.0, 0.168], ["Ga", 0.1667, 0.1667, 0.168], ["Ga", 0.3333, 0.5, 0.168], ["Ga", 0.5, 0.8333, 0.168], ["Ga", 0.5, 0.3333, 0.168], ["Ga", 0.6667, 0.6667, 0.168], ["Ga", 0.8333, 1.0, 0.168], ["Ga", 0.6667, 0.1667, 0.168], ["Ga", 0.8333, 0.5, 0.168], ["Ga", 0.0, 0.8333, 0.168], ["Ga", 1.0, 0.3333, 0.168], ["N", 0.0, 0.5, 0.1818], ["N", 0.1667, 0.8333, 0.1818], ["N", 0.0, 0.0, 0.1818], ["N", 0.1667, 0.3333, 0.1818], ["N", 0.3333, 0.6667, 0.1818], ["N", 0.3333, 0.1667, 0.1818], ["N", 0.5, 0.5, 0.1818], ["N", 0.6667, 0.8333, 0.1818], ["N", 0.5, 0.0, 0.1818], ["N", 0.6667, 0.3333, 0.1818], ["N", 0.8333, 0.6667, 0.1818], ["N", 0.8333, 0.1667, 0.1818], ["Ga", 0.0, 0.5, 0.224], ["Ga", 0.1667, 0.8333, 0.224], ["Ga", 0.0, 0.0, 0.224], ["Ga", 0.1667, 0.3333, 0.224], ["Ga", 0.3333, 0.6667, 0.224], ["Ga", 0.3333, 0.1667, 0.224], ["Ga", 0.5, 0.5, 0.224], ["Ga", 0.6667, 0.8333, 0.224], ["Ga", 0.5, 0.0, 0.224], ["Ga", 0.6667, 0.3333, 0.224], ["Ga", 0.8333, 0.6667, 0.224], ["Ga", 0.8333, 0.1667, 0.224], ["N", 0.1667, 0.6667, 0.2378], ["N", 0.3333, 1.0, 0.2378], ["N", 0.1667, 0.1667, 0.2378], ["N", 0.3333, 0.5, 0.2378], ["N", 0.5, 0.8333, 0.2378], ["N", 0.5, 0.3333, 0.2378], ["N", 0.6667, 0.6667, 0.2378], ["N", 0.8333, 1.0, 0.2378], ["N", 0.6667, 0.1667, 0.2378], ["N", 0.8333, 0.5, 0.2378], ["N", 0.0, 0.8333, 0.2378], ["N", 1.0, 0.3333, 0.2378], ["H", 0.3333, 1.0, 0.2598], ["H", 0.1667, 0.1667, 0.2598], ["H", 0.3333, 0.5, 0.2598], ["H", 0.5, 0.8333, 0.2598], ["H", 0.6667, 0.6667, 0.2598], ["H", 0.6667, 0.1667, 0.2598], ["H", 0.8333, 0.5, 0.2598], ["H", 0.0, 0.8333, 0.2598], ["H", 1.0, 0.3333, 0.2598], ["La", 0.7864, 0.3125, 0.6697], ["O", 0.5892, 0.3251, 0.739], ["Be", 0.2589, 0.7434, 0.7408], ["O", 0.0788, 0.76, 0.8203], ["Be", 0.259, 0.9492, 0.8554], ["Be", 0.741, 0.7064, 0.8899], ["O", 0.2004, 0.384, 0.6445], ["Be", 0.9342, 0.9973, 0.8407], ["Be", 0.0278, 0.5538, 0.7481], ["La", 0.2468, 0.4401, 0.7619], ["O", 0.0311, 0.3221, 0.6893], ["O", 0.6778, 0.0844, 0.7611], ["O", 0.5653, 0.2176, 0.8721], ["O", 0.3999, 0.0555, 0.918], ["Be", 0.7229, 0.7143, 0.7894], ["Be", 0.1138, 0.6952, 0.8461], ["Be", 0.8378, 0.0341, 0.7052], ["Be", 0.0159, 0.6115, 0.8059], ["Be", 0.8467, 0.5375, 0.8795], ["O", 0.2749, 0.809, 0.8594], ["O", 0.7755, 0.0109, 0.9153], ["Be", 0.4028, 0.6792, 0.707], ["Be", 0.0367, 0.8545, 0.8027], ["Be", 0.7416, 0.0108, 0.657], ["Be", 0.5328, 0.4469, 0.9166], ["Be", 0.434, 0.847, 0.8589], ["Be", 0.1714, 0.1011, 0.6571], ["Be", 0.1816, 0.7622, 0.8884], ["Be", 0.4648, 0.3075, 0.6565], ["O", 0.1494, 0.9775, 0.7772], ["Be", 0.0011, 0.7935, 0.8834], ["Be", 0.8035, 0.0004, 0.9488], ["O", 0.4453, 0.2808, 0.6929], ["O", 0.3964, 0.4139, 0.9027], ["O", 0.5042, 0.9139, 0.8883], ["Be", 0.8125, 0.6438, 0.9286], ["O", 0.1142, 0.6805, 0.7268], ["Be", 0.363, 0.4086, 0.8696], ["O", 0.2624, 0.7672, 0.917], ["O", 0.7308, 0.4807, 0.6983], ["O", 0.831, 0.4163, 0.8584], ["O", 0.6589, 0.8571, 0.6457], ["O", 0.3548, 0.0726, 0.8369], ["O", 0.419, 0.3672, 0.78], ["Be", 0.12, 0.7779, 0.7026], ["Be", 0.6705, 0.8365, 0.8401], ["O", 0.0414, 0.54, 0.9585], ["Be", 0.3432, 0.6593, 0.9263], ["Be", 0.2537, 0.3826, 0.9135], ["O", 0.1643, 0.826, 0.6427], ["Be", 0.4784, 0.1962, 0.7197], ["Be", 0.6196, 0.5622, 0.8448], ["Be", 0.0199, 0.8109, 0.6536], ["O", 0.4524, 0.9344, 0.6463], ["Be", 0.3814, 0.4363, 0.7077], ["O", 0.6987, 0.8267, 0.7714], ["La", 0.1462, 0.9851, 0.9307], ["Be", 0.3562, 0.5147, 0.656], ["O", 0.2233, 0.2756, 0.8607], ["O", 0.741, 0.5981, 0.8697], ["O", 0.2461, 0.3065, 0.7199], ["Be", 0.8231, 0.586, 0.7773], ["O", 0.1329, 0.3428, 0.9632], ["Be", 0.9594, 0.415, 0.8428], ["O", 0.2268, 0.5037, 0.9193], ["O", 0.769, 0.1519, 0.8698], ["Be", 0.4898, 0.8068, 0.6559], ["Be", 0.709, 0.3572, 0.9277], ["O", 0.8888, 0.7564, 0.7853], ["O", 0.5372, 0.1208, 0.9668], ["O", 0.6578, 0.232, 0.824], ["Be", 0.3615, 0.9729, 0.719], ["O", 0.5284, 0.0771, 0.7125], ["O", 0.093, 0.2271, 0.7842], ["La", 0.2457, 0.1893, 0.8139], ["O", 0.4943, 0.816, 0.691], ["O", 0.9693, 0.0456, 0.8732], ["O", 0.7237, 0.0509, 0.6891], ["O", 0.1311, 0.22, 0.915], ["O", 0.8669, 0.5143, 0.7521], ["Be", 0.89, 0.5177, 0.9493], ["Be", 0.1983, 0.5851, 0.8086], ["O", 0.111, 0.5896, 0.7824], ["Be", 0.5534, 0.4471, 0.7984], ["Be", 0.0925, 0.2279, 0.7039], ["O", 0.8272, 0.5069, 0.9163], ["O", 0.5209, 0.501, 0.725], ["Be", 0.7306, 0.4074, 0.8275], ["O", 0.9292, 0.2798, 0.8273], ["Be", 0.5646, 0.973, 0.6948], ["Be", 0.5764, 0.4078, 0.71], ["O", 0.7827, 0.1177, 0.9647], ["O", 0.8634, 0.6433, 0.9605], ["O", 0.1331, 0.105, 0.69], ["O", 0.2763, 0.8835, 0.6931], ["Be", 0.4636, 0.6406, 0.8288], ["O", 0.6615, 0.5487, 0.7762], ["Be", 0.8303, 0.965, 0.8892], ["O", 0.176, 0.8351, 0.9627], ["O", 0.0328, 0.9756, 0.6449], ["Be", 0.5429, 0.4373, 0.7544], ["O", 0.3668, 0.5438, 0.6902], ["O", 0.0341, 0.4093, 0.7441], ["O", 0.3619, 0.6845, 0.7396], ["O", 0.4587, 0.5334, 0.8515], ["O", 0.7965, 0.99, 0.8299], ["Be", 0.7388, 0.1196, 0.9011], ["O", 0.6048, 0.307, 0.644], ["O", 0.6507, 0.6992, 0.822], ["O", 0.794, 0.2874, 0.7213], ["O", 0.6519, 0.6104, 0.9244], ["O", 0.8212, 0.1479, 0.6415], ["Be", 0.0013, 0.9456, 0.6883], ["O", 0.5047, 0.736, 0.9228], ["O", 0.6995, 0.8219, 0.8783], ["O", 0.5957, 0.425, 0.8278], ["O", 0.8648, 0.6923, 0.6434], ["La", 0.8526, 0.3002, 0.782], ["O", 0.6871, 0.2025, 0.9191], ["Be", 0.7118, 0.2512, 0.8593], ["Be", 0.257, 0.9879, 0.7567], ["Be", 0.6195, 0.7222, 0.9377], ["O", 0.9492, 0.1456, 0.7255], ["O", 0.01, 0.8083, 0.6885], ["O", 0.2946, 0.6547, 0.9613], ["Be", 0.8285, 0.1379, 0.8413], ["Be", 0.3022, 0.8874, 0.6602], ["O", 0.3179, 0.1783, 0.644], ["Be", 0.0834, 0.396, 0.6601], ["Be", 0.0733, 0.2054, 0.9459], ["Be", 0.3996, 0.92, 0.9099], ["Be", 0.1552, 0.4858, 0.9492], ["O", 0.1548, 0.9198, 0.8823], ["O", 0.0233, 0.667, 0.8772], ["Be", 0.1066, 0.1814, 0.8813], ["La", 0.5238, 0.8581, 0.779], ["O", 0.4836, 0.4719, 0.6474], ["O", 0.5122, 0.8106, 0.8367], ["O", 0.7632, 0.3598, 0.9622], ["Be", 0.7619, 0.4192, 0.7285], ["La", 0.9402, 0.9984, 0.7684], ["Be", 0.277, 0.1857, 0.709], ["La", 0.7179, 0.6771, 0.679], ["O", 0.7112, 0.8376, 0.9607], ["Be", 0.5872, 0.8417, 0.8983], ["O", 0.0979, 0.5524, 0.8353], ["Be", 0.5355, 0.1881, 0.9034], ["Be", 0.1918, 0.7149, 0.9498], ["O", 0.8528, 0.9084, 0.6985], ["O", 0.385, 0.6611, 0.6421], ["O", 0.9884, 0.0528, 0.9594], ["O", 0.5498, 0.3181, 0.9267], ["Be", 0.6672, 0.146, 0.7325], ["Be", 0.6932, 0.1833, 0.9531], ["Be", 0.4465, 0.1631, 0.9458], ["O", 0.8982, 0.7855, 0.9074], ["O", 0.3194, 0.0951, 0.73], ["Be", 0.513, 0.1772, 0.8411], ["O", 0.3153, 0.1592, 0.9608], ["O", 0.853, 0.5027, 0.8052], ["O", 0.3432, 0.6011, 0.8045], ["Be", 0.9537, 0.3006, 0.7201], ["O", 0.3312, 0.8992, 0.7512], ["O", 0.9979, 0.4595, 0.646], ["O", 0.0282, 0.9759, 0.8215]]}, "structure_after_r2scan": {"lattice_angstrom": [[9.567, 5.524, 0.0], [-9.567, 5.524, 0.0], [0.0, 0.0, 46.372]], "sites_fractional": [["Ga", 1.0, 0.4934, 0.6065], ["Ga", 0.1656, 0.8278, 0.6032], ["Ga", 0.0002, 0.9927, 0.6045], ["Ga", 0.169, 0.3356, 0.6051], ["Ga", 0.3368, 0.6619, 0.604], ["Ga", 0.3276, 0.1633, 0.6042], ["Ga", 0.4961, 0.4937, 0.6065], ["Ga", 0.6642, 0.8318, 0.6052], ["Ga", 0.4921, 0.9906, 0.6066], ["Ga", 0.6528, 0.3249, 0.6049], ["Ga", 0.8337, 0.6639, 0.6046], ["Ga", 0.8319, 0.1616, 0.6025], ["N", 0.1664, 0.6597, 0.5917], ["N", 0.3318, 0.9982, 0.5912], ["N", 0.1618, 0.1648, 0.5912], ["N", 0.3351, 0.4962, 0.5899], ["N", 0.5002, 0.8325, 0.5903], ["N", 0.4931, 0.3298, 0.5902], ["N", 0.6637, 0.6628, 0.5927], ["N", 0.8338, 0.9933, 0.591], ["N", 0.6595, 0.1599, 0.5919], ["N", 0.8295, 0.4923, 0.5928], ["N", 0.9995, 0.8278, 0.5896], ["N", 0.9996, 0.3293, 0.5907], ["Ga", 0.1666, 0.6651, 0.5494], ["Ga", 0.334, 0.0003, 0.5492], ["Ga", 0.1659, 0.167, 0.5493], ["Ga", 0.334, 0.4993, 0.5488], ["Ga", 0.5003, 0.8338, 0.549], ["Ga", 0.499, 0.3335, 0.5488], ["Ga", 0.6656, 0.6659, 0.5499], ["Ga", 0.8336, 0.9986, 0.549], ["Ga", 0.6646, 0.1654, 0.5495], ["Ga", 0.8332, 0.4988, 0.5499], ["Ga", 0.9999, 0.8329, 0.5485], ["Ga", 0.0008, 0.3334, 0.5491], ["N", 0.0, 0.5, 0.5352], ["N", 0.1667, 0.8333, 0.5352], ["N", 0.0, 0.0, 0.5352], ["N", 0.1667, 0.3333, 0.5352], ["N", 0.3333, 0.6667, 0.5352], ["N", 0.3333, 0.1667, 0.5352], ["N", 0.5, 0.5, 0.5352], ["N", 0.6667, 0.8333, 0.5352], ["N", 0.5, 0.0, 0.5352], ["N", 0.6667, 0.3333, 0.5352], ["N", 0.8333, 0.6667, 0.5352], ["N", 0.8333, 0.1667, 0.5352], ["Ga", 0.0, 0.5, 0.493], ["Ga", 0.1667, 0.8333, 0.493], ["Ga", 0.0, 0.0, 0.493], ["Ga", 0.1667, 0.3333, 0.493], ["Ga", 0.3333, 0.6667, 0.493], ["Ga", 0.3333, 0.1667, 0.493], ["Ga", 0.5, 0.5, 0.493], ["Ga", 0.6667, 0.8333, 0.493], ["Ga", 0.5, 0.0, 0.493], ["Ga", 0.6667, 0.3333, 0.493], ["Ga", 0.8333, 0.6667, 0.493], ["Ga", 0.8333, 0.1667, 0.493], ["N", 0.1667, 0.6667, 0.4792], ["N", 0.3333, 1.0, 0.4792], ["N", 0.1667, 0.1667, 0.4792], ["N", 0.3333, 0.5, 0.4792], ["N", 0.5, 0.8333, 0.4792], ["N", 0.5, 0.3333, 0.4792], ["N", 0.6667, 0.6667, 0.4792], ["N", 0.8333, 1.0, 0.4792], ["N", 0.6667, 0.1667, 0.4792], ["N", 0.8333, 0.5, 0.4792], ["N", 0.0, 0.8333, 0.4792], ["N", 1.0, 0.3333, 0.4792], ["Ga", 0.1667, 0.6667, 0.437], ["Ga", 0.3333, 1.0, 0.437], ["Ga", 0.1667, 0.1667, 0.437], ["Ga", 0.3333, 0.5, 0.437], ["Ga", 0.5, 0.8333, 0.437], ["Ga", 0.5, 0.3333, 0.437], ["Ga", 0.6667, 0.6667, 0.437], ["Ga", 0.8333, 1.0, 0.437], ["Ga", 0.6667, 0.1667, 0.437], ["Ga", 0.8333, 0.5, 0.437], ["Ga", 0.0, 0.8333, 0.437], ["Ga", 1.0, 0.3333, 0.437], ["N", 0.0, 0.5, 0.4232], ["N", 0.1667, 0.8333, 0.4232], ["N", 0.0, 0.0, 0.4232], ["N", 0.1667, 0.3333, 0.4232], ["N", 0.3333, 0.6667, 0.4232], ["N", 0.3333, 0.1667, 0.4232], ["N", 0.5, 0.5, 0.4232], ["N", 0.6667, 0.8333, 0.4232], ["N", 0.5, 0.0, 0.4232], ["N", 0.6667, 0.3333, 0.4232], ["N", 0.8333, 0.6667, 0.4232], ["N", 0.8333, 0.1667, 0.4232], ["Ga", 0.0, 0.5, 0.381], ["Ga", 0.1667, 0.8333, 0.381], ["Ga", 0.0, 0.0, 0.381], ["Ga", 0.1667, 0.3333, 0.381], ["Ga", 0.3333, 0.6667, 0.381], ["Ga", 0.3333, 0.1667, 0.381], ["Ga", 0.5, 0.5, 0.381], ["Ga", 0.6667, 0.8333, 0.381], ["Ga", 0.5, 0.0, 0.381], ["Ga", 0.6667, 0.3333, 0.381], ["Ga", 0.8333, 0.6667, 0.381], ["Ga", 0.8333, 0.1667, 0.381], ["N", 0.1667, 0.6667, 0.3672], ["N", 0.3333, 1.0, 0.3672], ["N", 0.1667, 0.1667, 0.3672], ["N", 0.3333, 0.5, 0.3672], ["N", 0.5, 0.8333, 0.3672], ["N", 0.5, 0.3333, 0.3672], ["N", 0.6667, 0.6667, 0.3672], ["N", 0.8333, 1.0, 0.3672], ["N", 0.6667, 0.1667, 0.3672], ["N", 0.8333, 0.5, 0.3672], ["N", 0.0, 0.8333, 0.3672], ["N", 1.0, 0.3333, 0.3672], ["H", 0.3333, 1.0, 0.3452], ["H", 0.1667, 0.1667, 0.3452], ["H", 0.3333, 0.5, 0.3452], ["H", 0.5, 0.8333, 0.3452], ["H", 0.6667, 0.6667, 0.3452], ["H", 0.6667, 0.1667, 0.3452], ["H", 0.8333, 0.5, 0.3452], ["H", 0.0, 0.8333, 0.3452], ["H", 1.0, 0.3333, 0.3452], ["Ga", 0.0048, 0.5064, 0.9997], ["Ga", 0.1685, 0.8379, 0.0011], ["Ga", 0.9983, 0.0094, 0.9991], ["Ga", 0.1631, 0.335, 0.0012], ["Ga", 0.3342, 0.673, 0.9998], ["Ga", 0.3311, 0.1664, 0.9996], ["Ga", 0.5031, 0.5017, 0.0063], ["Ga", 0.6715, 0.8391, 0.9988], ["Ga", 0.5045, 0.0165, 0.0004], ["Ga", 0.6791, 0.3378, 0.9992], ["Ga", 0.8399, 0.6699, 0.998], ["Ga", 0.8312, 0.1665, 0.0023], ["N", 0.1689, 0.6704, 0.0149], ["N", 0.3336, 0.0037, 0.0149], ["N", 0.1676, 0.1716, 0.014], ["N", 0.3355, 0.5039, 0.0133], ["N", 0.5032, 0.8412, 0.0115], ["N", 0.5054, 0.3347, 0.0122], ["N", 0.6707, 0.6699, 0.0128], ["N", 0.8334, 0.0006, 0.0152], ["N", 0.6714, 0.1741, 0.0165], ["N", 0.8398, 0.5072, 0.0144], ["N", 0.0003, 0.8417, 0.0126], ["N", 0.9984, 0.3376, 0.0144], ["Ga", 0.1661, 0.6668, 0.0563], ["Ga", 0.3334, 1.0, 0.0562], ["Ga", 0.1663, 0.1664, 0.0559], ["Ga", 0.332, 0.5005, 0.0565], ["Ga", 0.5008, 0.8353, 0.055], ["Ga", 0.5011, 0.3312, 0.056], ["Ga", 0.6698, 0.6692, 0.0561], ["Ga", 0.8339, 0.0002, 0.0564], ["Ga", 0.6673, 0.1676, 0.057], ["Ga", 0.8345, 0.5009, 0.0558], ["Ga", 0.9998, 0.8348, 0.0551], ["Ga", 0.9987, 0.3341, 0.0562], ["N", 0.0, 0.5, 0.0698], ["N", 0.1667, 0.8333, 0.0698], ["N", 0.0, 0.0, 0.0698], ["N", 0.1667, 0.3333, 0.0698], ["N", 0.3333, 0.6667, 0.0698], ["N", 0.3333, 0.1667, 0.0698], ["N", 0.5, 0.5, 0.0698], ["N", 0.6667, 0.8333, 0.0698], ["N", 0.5, 0.0, 0.0698], ["N", 0.6667, 0.3333, 0.0698], ["N", 0.8333, 0.6667, 0.0698], ["N", 0.8333, 0.1667, 0.0698], ["Ga", 0.0, 0.5, 0.112], ["Ga", 0.1667, 0.8333, 0.112], ["Ga", 0.0, 0.0, 0.112], ["Ga", 0.1667, 0.3333, 0.112], ["Ga", 0.3333, 0.6667, 0.112], ["Ga", 0.3333, 0.1667, 0.112], ["Ga", 0.5, 0.5, 0.112], ["Ga", 0.6667, 0.8333, 0.112], ["Ga", 0.5, 0.0, 0.112], ["Ga", 0.6667, 0.3333, 0.112], ["Ga", 0.8333, 0.6667, 0.112], ["Ga", 0.8333, 0.1667, 0.112], ["N", 0.1667, 0.6667, 0.1258], ["N", 0.3333, 1.0, 0.1258], ["N", 0.1667, 0.1667, 0.1258], ["N", 0.3333, 0.5, 0.1258], ["N", 0.5, 0.8333, 0.1258], ["N", 0.5, 0.3333, 0.1258], ["N", 0.6667, 0.6667, 0.1258], ["N", 0.8333, 1.0, 0.1258], ["N", 0.6667, 0.1667, 0.1258], ["N", 0.8333, 0.5, 0.1258], ["N", 0.0, 0.8333, 0.1258], ["N", 1.0, 0.3333, 0.1258], ["Ga", 0.1667, 0.6667, 0.168], ["Ga", 0.3333, 1.0, 0.168], ["Ga", 0.1667, 0.1667, 0.168], ["Ga", 0.3333, 0.5, 0.168], ["Ga", 0.5, 0.8333, 0.168], ["Ga", 0.5, 0.3333, 0.168], ["Ga", 0.6667, 0.6667, 0.168], ["Ga", 0.8333, 1.0, 0.168], ["Ga", 0.6667, 0.1667, 0.168], ["Ga", 0.8333, 0.5, 0.168], ["Ga", 0.0, 0.8333, 0.168], ["Ga", 1.0, 0.3333, 0.168], ["N", 0.0, 0.5, 0.1818], ["N", 0.1667, 0.8333, 0.1818], ["N", 0.0, 0.0, 0.1818], ["N", 0.1667, 0.3333, 0.1818], ["N", 0.3333, 0.6667, 0.1818], ["N", 0.3333, 0.1667, 0.1818], ["N", 0.5, 0.5, 0.1818], ["N", 0.6667, 0.8333, 0.1818], ["N", 0.5, 0.0, 0.1818], ["N", 0.6667, 0.3333, 0.1818], ["N", 0.8333, 0.6667, 0.1818], ["N", 0.8333, 0.1667, 0.1818], ["Ga", 0.0, 0.5, 0.224], ["Ga", 0.1667, 0.8333, 0.224], ["Ga", 0.0, 0.0, 0.224], ["Ga", 0.1667, 0.3333, 0.224], ["Ga", 0.3333, 0.6667, 0.224], ["Ga", 0.3333, 0.1667, 0.224], ["Ga", 0.5, 0.5, 0.224], ["Ga", 0.6667, 0.8333, 0.224], ["Ga", 0.5, 0.0, 0.224], ["Ga", 0.6667, 0.3333, 0.224], ["Ga", 0.8333, 0.6667, 0.224], ["Ga", 0.8333, 0.1667, 0.224], ["N", 0.1667, 0.6667, 0.2378], ["N", 0.3333, 1.0, 0.2378], ["N", 0.1667, 0.1667, 0.2378], ["N", 0.3333, 0.5, 0.2378], ["N", 0.5, 0.8333, 0.2378], ["N", 0.5, 0.3333, 0.2378], ["N", 0.6667, 0.6667, 0.2378], ["N", 0.8333, 1.0, 0.2378], ["N", 0.6667, 0.1667, 0.2378], ["N", 0.8333, 0.5, 0.2378], ["N", 0.0, 0.8333, 0.2378], ["N", 1.0, 0.3333, 0.2378], ["H", 0.3333, 1.0, 0.2598], ["H", 0.1667, 0.1667, 0.2598], ["H", 0.3333, 0.5, 0.2598], ["H", 0.5, 0.8333, 0.2598], ["H", 0.6667, 0.6667, 0.2598], ["H", 0.6667, 0.1667, 0.2598], ["H", 0.8333, 0.5, 0.2598], ["H", 0.0, 0.8333, 0.2598], ["H", 1.0, 0.3333, 0.2598], ["La", 0.7864, 0.3145, 0.6695], ["O", 0.5819, 0.3198, 0.7388], ["Be", 0.2525, 0.7379, 0.7396], ["O", 0.0677, 0.7547, 0.82], ["Be", 0.2487, 0.9462, 0.8567], ["Be", 0.7556, 0.7244, 0.8856], ["O", 0.1976, 0.3819, 0.6442], ["Be", 0.9246, 0.9961, 0.8388], ["Be", 0.0195, 0.5487, 0.7481], ["La", 0.2349, 0.4324, 0.7627], ["O", 0.0269, 0.3196, 0.6891], ["O", 0.6723, 0.0785, 0.7605], ["O", 0.5549, 0.2114, 0.8724], ["O", 0.3926, 0.0449, 0.9177], ["Be", 0.7125, 0.7076, 0.7888], ["Be", 0.1035, 0.6946, 0.8459], ["Be", 0.8339, 0.0311, 0.7067], ["Be", 0.005, 0.6052, 0.8061], ["Be", 0.8348, 0.5322, 0.88], ["O", 0.2627, 0.8029, 0.8604], ["O", 0.7914, 0.0267, 0.9155], ["Be", 0.3969, 0.6752, 0.7065], ["Be", 0.0259, 0.8475, 0.8017], ["Be", 0.7399, 0.0098, 0.657], ["Be", 0.5227, 0.4381, 0.9192], ["Be", 0.4237, 0.8441, 0.8581], ["Be", 0.1663, 0.0976, 0.657], ["Be", 0.1737, 0.724, 0.8885], ["Be", 0.4614, 0.304, 0.6564], ["O", 0.1397, 0.9681, 0.7763], ["Be", 0.0005, 0.7933, 0.884], ["Be", 0.8015, 0.0006, 0.9484], ["O", 0.4415, 0.2746, 0.6926], ["O", 0.3908, 0.4067, 0.9033], ["O", 0.4929, 0.9013, 0.8878], ["Be", 0.798, 0.6362, 0.9294], ["O", 0.1062, 0.6738, 0.7264], ["Be", 0.3604, 0.4058, 0.8699], ["O", 0.2559, 0.7538, 0.9169], ["O", 0.7252, 0.4762, 0.6985], ["O", 0.8213, 0.4122, 0.8591], ["O", 0.6578, 0.8572, 0.6455], ["O", 0.3479, 0.0606, 0.8364], ["O", 0.4098, 0.3599, 0.7798], ["Be", 0.1156, 0.7724, 0.7021], ["Be", 0.662, 0.8368, 0.8378], ["O", 0.0372, 0.5352, 0.9577], ["Be", 0.3374, 0.6483, 0.9263], ["Be", 0.2465, 0.3743, 0.9131], ["O", 0.16, 0.8257, 0.6427], ["Be", 0.473, 0.1905, 0.7195], ["Be", 0.6111, 0.5621, 0.8448], ["Be", 0.017, 0.8171, 0.6533], ["O", 0.4479, 0.9301, 0.6458], ["Be", 0.375, 0.4366, 0.708], ["O", 0.6863, 0.8161, 0.7701], ["La", 0.1419, 0.9817, 0.9297], ["Be", 0.3539, 0.5115, 0.6556], ["O", 0.2222, 0.2731, 0.8602], ["O", 0.7346, 0.5985, 0.8693], ["O", 0.2423, 0.3042, 0.7196], ["Be", 0.8133, 0.5796, 0.7774], ["O", 0.1292, 0.3365, 0.9625], ["Be", 0.9497, 0.412, 0.8435], ["O", 0.2173, 0.4951, 0.9183], ["O", 0.7579, 0.1451, 0.8697], ["Be", 0.4877, 0.8046, 0.6555], ["Be", 0.7005, 0.3522, 0.9282], ["O", 0.8782, 0.7487, 0.7845], ["O", 0.5331, 0.111, 0.966], ["O", 0.6479, 0.2293, 0.8244], ["Be", 0.3565, 0.9678, 0.7186], ["O", 0.5238, 0.0719, 0.7122], ["O", 0.0834, 0.2195, 0.7842], ["La", 0.2359, 0.1783, 0.8131], ["O", 0.4896, 0.8119, 0.6906], ["O", 0.9608, 0.0517, 0.8704], ["O", 0.7215, 0.0449, 0.6894], ["O", 0.1249, 0.2123, 0.9142], ["O", 0.8588, 0.5094, 0.7521], ["Be", 0.885, 0.5153, 0.9492], ["Be", 0.1879, 0.5787, 0.8094], ["O", 0.1001, 0.5811, 0.7831], ["Be", 0.5433, 0.4422, 0.7985], ["Be", 0.0883, 0.2269, 0.7042], ["O", 0.8163, 0.5018, 0.9164], ["O", 0.5152, 0.4966, 0.7245], ["Be", 0.7186, 0.4027, 0.8276], ["O", 0.9224, 0.279, 0.8277], ["Be", 0.562, 0.9683, 0.6951], ["Be", 0.5697, 0.4027, 0.7098], ["O", 0.7827, 0.1188, 0.9646], ["O", 0.8668, 0.6451, 0.9602], ["O", 0.1285, 0.1007, 0.6902], ["O", 0.2719, 0.8765, 0.6929], ["Be", 0.4529, 0.6368, 0.8291], ["O", 0.6514, 0.5419, 0.776], ["Be", 0.825, 0.977, 0.8876], ["O", 0.1754, 0.8301, 0.962], ["O", 0.0314, 0.9758, 0.6436], ["Be", 0.5339, 0.4303, 0.7543], ["O", 0.36, 0.5404, 0.6897], ["O", 0.0265, 0.4061, 0.744], ["O", 0.3538, 0.678, 0.7389], ["O", 0.4531, 0.5369, 0.8529], ["O", 0.7868, 0.9893, 0.828], ["Be", 0.7437, 0.1251, 0.9016], ["O", 0.6024, 0.3037, 0.6438], ["O", 0.6422, 0.6972, 0.8215], ["O", 0.7876, 0.2828, 0.7211], ["O", 0.6345, 0.5902, 0.931], ["O", 0.8171, 0.1466, 0.6414], ["Be", 0.0006, 0.9428, 0.693], ["O", 0.4973, 0.7223, 0.9212], ["O", 0.6975, 0.827, 0.8776], ["O", 0.5864, 0.4243, 0.8281], ["O", 0.8608, 0.6949, 0.6436], ["La", 0.8432, 0.2955, 0.782], ["O", 0.6843, 0.2011, 0.9192], ["Be", 0.7016, 0.2466, 0.8596], ["Be", 0.2504, 0.9817, 0.7562], ["Be", 0.6104, 0.713, 0.9385], ["O", 0.9467, 0.1464, 0.7258], ["O", 0.0079, 0.8082, 0.6887], ["O", 0.2903, 0.6454, 0.9611], ["Be", 0.8219, 0.136, 0.8413], ["Be", 0.2985, 0.8838, 0.66], ["O", 0.314, 0.1755, 0.6439], ["Be", 0.0813, 0.3939, 0.6601], ["Be", 0.0671, 0.198, 0.9452], ["Be", 0.3903, 0.9088, 0.9095], ["Be", 0.149, 0.4777, 0.9486], ["O", 0.1398, 0.9307, 0.8804], ["O", 0.0182, 0.664, 0.8782], ["Be", 0.1023, 0.1777, 0.8801], ["La", 0.512, 0.8502, 0.7779], ["O", 0.48, 0.4677, 0.6471], ["O", 0.5026, 0.8082, 0.8359], ["O", 0.7577, 0.3579, 0.9623], ["Be", 0.755, 0.4133, 0.7286], ["La", 0.928, 0.9891, 0.7678], ["Be", 0.2738, 0.1837, 0.7088], ["La", 0.7194, 0.6766, 0.6811], ["O", 0.7029, 0.8382, 0.9598], ["Be", 0.5674, 0.8191, 0.8954], ["O", 0.088, 0.5501, 0.8361], ["Be", 0.5281, 0.1812, 0.9036], ["Be", 0.1858, 0.7058, 0.95], ["O", 0.853, 0.9052, 0.7031], ["O", 0.3854, 0.6588, 0.6416], ["O", 0.9861, 0.0474, 0.9594], ["O", 0.5399, 0.3067, 0.9272], ["Be", 0.6624, 0.1412, 0.7321], ["Be", 0.6898, 0.1794, 0.9531], ["Be", 0.44, 0.1524, 0.946], ["O", 0.8881, 0.7793, 0.9069], ["O", 0.3137, 0.0897, 0.7295], ["Be", 0.5032, 0.1686, 0.8415], ["O", 0.3107, 0.1518, 0.9608], ["O", 0.8425, 0.4974, 0.8056], ["O", 0.3324, 0.5945, 0.8052], ["Be", 0.9479, 0.2973, 0.7201], ["O", 0.324, 0.8929, 0.7504], ["O", 0.9968, 0.4584, 0.6457], ["O", 0.0147, 0.9687, 0.8198]]}, "definitions": "The barrier for holes is the channel's valence edge less the insulator's, and that for electrons is the insulator's conduction edge less the channel's. By our own rule, the glass's valence edge passes over one filled level for every 20 anions, which in oxides usually puts it 0.2 to 0.7 eV under the highest, and with nitrogen can put it further. Its conduction edge passes over up to as many empty levels that are spread over fewer than ten atoms.", "run_times": ["r²SCAN and HSE06 on the channel's crystal (4 atoms): 11 s on 16 vCPUs (Intel Xeon).", "melt, quench and vibrations of the glass with PET-MAD, 6 runs (133 atoms): 3,466 to 3,728 s each on 4 vCPUs (AMD EPYC).", "r²SCAN relaxation of the glass in the DFT code, 6 runs (133 atoms): 137 to 280 s each on 16 vCPUs (Intel Xeon).", "levels of the glass in the DFT code, once with HSE06 and twice with dielectric-dependent PBE0, 6 runs (133 atoms): 236 to 399 s each on 16 vCPUs (Intel Xeon).", "melt and quench of the insulator on the channel with PET-MAD, 10 runs (333 atoms): 1,133 to 2,288 s each on 16 vCPUs (AMD EPYC, Intel Xeon).", "r²SCAN relaxation of the stack in the DFT code, 10 runs (423 atoms): 355 to 761 s each on 16 vCPUs (Intel Xeon)."]}